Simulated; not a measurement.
{"formula": "Sr2V2OF10", "space_group": "Cmce", "property": "relaxed structure and formation energy", "method": {"name": "r²SCAN+U (U = 1 eV on V)", "program": "dft", "known_error": "On oxides and halides with a U in our tests, it missed measured formation enthalpies by 0.03 eV per atom and volumes by 1% on average. Its competing phases and elements may have used any of our builds. Put on one zero, their energies agreed within 0.13 meV per atom in nine of ten, but about one magnetic run in fifty ended in another state."}, "notes": ["A learned potential took the relaxation's first steps, and DFT finished it. No distortion of lower symmetry was looked for, except any that an order of spins or orbitals brings, so the crystal may be unstable against one.", "The hull is built from a list of measured and predicted phases of these elements, in the same method. Most of those were relaxed by a learned potential and then loosely by DFT, which in a few left the potential's cell as it was.", "The energies of the metals with a U, and of O₂, F₂ and Cl₂, each have a shift that is fitted to measured formation enthalpies.", "In our tests on fluorides of Cr and Co, the method favoured the metal's higher valence by about 0.2 eV per metal atom, which bears on the energy above the hull.", "The states at the Fermi level are averaged over about 0.1 eV.", "A label such as Sr1 counts that element's sites, in the structure's order.", "The formation energy is relative to fcc Sr (ferromagnetic in r²SCAN, unlike the real metal; the moments lower that metal by about 8 meV per Sr atom), V's fitted energy, O₂'s fitted energy and F₂'s fitted energy.", "Our list of phases has no other structure of this formula, so none was compared.", "The relaxed crystal is itself among the listed phases, one from the Materials Project.", "r²SCAN+U can choose the wrong magnetic order, or give one to a crystal that really has none.", "A U can give moments to a compound with one d electron that really has none, as it does the metal SrVO₃, and VO₂, whose ions really pair."], "caution": "Some of these results are doubtful; see the notes after them.", "structure": {"cell": {"a": 7.734, "b": 19.839, "c": 10.673}, "sites": [["Sr", "8e", 0.25, 0.217, 0.25], ["Sr", "8f", 0, 0.1187, 0.5423], ["V", "8e", 0.25, 0.0308, 0.25], ["V", "8f", 0, 0.1714, 0.9315], ["O", "8f", 0, 0.0936, 0.9472], ["F", "8f", 0, 0.0331, 0.2061], ["F", "8f", 0, 0.1799, 0.7532], ["F", "8f", 0, 0.1997, 0.1021], ["F", "8f", 0, 0.2173, 0.3933], ["F", "16g", 0.1929, 0.0324, 0.6313], ["F", "16g", 0.2031, 0.1033, 0.3624], ["F", "16g", 0.2376, 0.19, 0.9208]], "relaxed_in": "r²SCAN+U (U = 1 eV on V)", "before_relaxation": {"source": "a calculated one from the Materials Project", "space_group": "Cmce", "cell": {"a": 7.875, "b": 20.128, "c": 10.788}, "sites": [["Sr", "8e", 0.25, 0.2185, 0.25], ["Sr", "8f", 0, 0.1184, 0.5443], ["V", "8e", 0.25, 0.0307, 0.25], ["V", "8f", 0, 0.1714, 0.9343], ["O", "8f", 0, 0.0928, 0.9518], ["F", "8f", 0, 0.0317, 0.2099], ["F", "8f", 0, 0.1789, 0.7539], ["F", "8f", 0, 0.199, 0.1078], ["F", "8f", 0, 0.2184, 0.396], ["F", "16g", 0.1986, 0.033, 0.6293], ["F", "16g", 0.2016, 0.1035, 0.3622], ["F", "16g", 0.2386, 0.1893, 0.9219]]}}, "values": {"formation_energy_eV_per_atom": -3.494, "energy_above_hull_meV_per_atom": 8, "band_gap_eV": 0.0, "states_at_fermi_level_per_eV_per_atom": 0.42, "unenhanced_sommerfeld_coefficient_mJ_per_K2_per_mol_of_atoms": 0.99, "density_g_per_cm3": 3.92, "volume_Å3_per_atom": 13.65, "magnetic_order": "ferromagnetic", "kind_of_order_is_decided_in_this_method": false, "net_moment_μB_per_formula_unit": 2.0, "dimensions_of_bonding": 3, "is_polar": false, "nearest_neighbours_Å": {"V–O": 1.55, "V–F": 1.84, "Sr–F": 2.46}, "neighbours": {"Sr1": "10 F at 2.47 to 2.82 Å", "Sr2": "8 F at 2.46 to 2.56 Å", "V1": "6 F (2 at 1.84, 2 at 1.91 and 2 at 1.99 Å) [VF₆ octahedron, angles 82 to 95°]", "V2": "1 O at 1.55 Å and 5 F (2 at 1.88, 2 at 1.91 and 1 at 2.25 Å) [VOF₅ octahedron, uneven bonds, angles 75 to 102°]", "O": "1 V at 1.55 Å", "F1": "2 V at 1.99 Å (153° apart)", "F2": "1 V at 1.91 Å and 3 Sr (1 at 2.56 and 2 at 2.82 Å)", "F3, F6 and F7": "1 V at 1.88 to 1.91 Å and 2 Sr at 2.50 to 2.60 Å", "F4": "1 V at 2.25 Å and 3 Sr (2 at 2.47 and 1 at 2.52 Å)", "F5": "1 V at 1.84 Å and 1 Sr at 2.46 Å"}, "shortest_distances_of_other_pairs_Å": {"Sr–V": 3.52, "Sr–Sr": 3.87, "V–V": 3.87}, "lowest_mixture_of_other_formulas": [{"formula": "Sr2VF7", "space_group": "P2_1/c", "share_of_atoms": 0.444, "formation_energy_eV_per_atom": -3.856, "structure_is_by_analogy": true}, {"formula": "SrV2O2F8", "space_group": "C2/m", "share_of_atoms": 0.289, "formation_energy_eV_per_atom": -3.134, "structure_is_by_analogy": true}, {"formula": "SrVF6", "space_group": "P-1", "share_of_atoms": 0.178, "formation_energy_eV_per_atom": -3.523, "structure_is_by_analogy": true}, {"formula": "VOF2", "space_group": "Cc", "share_of_atoms": 0.089, "formation_energy_eV_per_atom": -2.88, "structure_is_from": "our own calculations"}], "energy_above_that_mixture_meV_per_atom": 8}, "notes_on_the_results": {"notes": ["Through its 10 F, Sr1 shares faces with 2 Sr and 2 V, edges with 4 Sr and 1 V, and corners with 2 V. Through its 8 F, Sr2 shares edges with 4 Sr, and corners with 8 V. Through its 6 F, V1 shares an edge with 1 Sr, and corners with 4 Sr and 2 V (V–F–V 153°). Through its 1 O and 5 F, V2 shares faces with 2 Sr, and corners with 6 Sr.", "The magnetic order is undecided, since the lowest states are too close to rank with confidence.", "Occupations of the d shells' natural orbitals, out of 1 for each spin, with U = 1 eV on V: V1, majority 0.99, 0.63, 0.27, 0.20, 0.16 and minority 0.23, 0.19, 0.13, 0.10, 0.09; V2, majority 0.55, 0.40, 0.34, 0.33, 0.23 and minority 0.37, 0.29 × 2, 0.23, 0.11.", "The electrons with a U may settle in several states, and this is the lowest that a search found in this cell.", "Any gap is under 0.05 eV. Its Fermi level lies about 0.8 eV above a gap of about 2.3 eV, with 8 electrons between them for every 60 atoms, and about 0.2 eV below a gap of about 1.0 eV, with 4 holes between them for every 60 atoms.", "The crystal comes out as a metal with its U, which suits insulators: a U favours moments, and an order of charges or orbitals that would open a gap can be missed."]}, "run_times": {"relaxation_and_ground_state": ["The learned potential PET-OMat, first guess at the structure, which DFT may not use (60 atoms): 17 s on 4 vCPUs (AMD EPYC).", "r²SCAN+U single point, 31 runs: from 16 s (60 atoms, 24 k-points, light settings) to 28 min (120 atoms, 72 k-points, spin-polarised) on 16 vCPUs, summing to 92 min.", "r²SCAN+U single point, 5 runs (60 atoms, 6 k-points, spin-polarised, light settings): 28 to 74 s each on 4 vCPUs (AMD EPYC), summing to 4.4 min.", "r²SCAN+U search for the lowest filling of the orbitals (60 atoms, 6 k-points, spin-polarised, light settings): 22 min on 16 vCPUs (AMD EPYC).", "r²SCAN+U search for the lowest filling of the orbitals (60 atoms, 6 k-points, spin-polarised, light settings): 1.8 min on 4 vCPUs (AMD EPYC).", "r²SCAN+U relaxation, 2 runs (spin-polarised): 2.9 min (60 atoms, 48 k-points, 9 steps) and 47 min (120 atoms, 24 k-points, 12 steps) on 16 vCPUs (AMD EPYC).", "r²SCAN+U single point, 7 runs (spin-polarised, light settings): from 43 s (60 atoms, 24 k-points) to 5.5 min (120 atoms, 12 k-points) on 16 vCPUs, summing to 19 min.", "r²SCAN+U single point with band energies, 2 runs (60 atoms, 144 k-points, spin-polarised): 2.6 min (bands at 79 k-points) and 2.8 min (bands at 15 k-points) on 16 vCPUs (AMD EPYC).", "Together these used 51 vCPU-hours."]}}